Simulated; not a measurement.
{"formula": "Y5Re2O12", "space_group": "C2/m", "property": "effective masses", "method": {"name": "r²SCAN without spin–orbit coupling or phonons, as the bare bands' conductivity masses, averaged over each edge's carriers at 300 K", "program": "The DFT code and BoltzTraP2 26.3.1", "known_error": "Our tests don't cover masses that fail their checks, or that are from a gap under 0.1 eV."}, "notes": ["Carrier masses, by BoltzTraP2 on the DFT code's bands in r²SCAN without spin–orbit coupling, whose gap is 0.10 eV. They are averaged over the carriers in all of a band edge's valleys at 300 K, with one relaxation time. Below, k is in the reciprocal axes of the conventional cell. The figures in these notes are only a guide, and aren't given as values.", "Values are capped at 50 mₑ. A heavier mass is only rough, and the interpolation's noise can make it far too light.", "The remaining notes are on the crystal's structure and ground state.", "r²SCAN can choose the wrong magnetic order, or give one to a crystal that really has none."], "caution": "Some of these results are doubtful; see the notes after them.", "values": {"electron_mass_mₑ": null, "hole_mass_mₑ": null}, "structure": {"cell": {"a": 12.398, "b": 5.617, "c": 7.503, "beta": 107.91}, "sites": [["Y", "2a", 0, 0, 0], ["Y", "4i", 0.304, 0, 0.1416], ["Y", "4i", 0.3144, 0, 0.6745], ["Re", "4h", 0, 0.2129, 0.5], ["O", "4i", 0.0007, 0, 0.2943], ["O", "4i", 0.4989, 0, 0.324], ["O", "8j", 0.1541, 0.2518, 0.0742], ["O", "8j", 0.164, 0.2521, 0.5831]], "relaxed_in": "r²SCAN", "starting_structure": "a calculated one from the Materials Project"}, "ground_state": {"method": "r²SCAN", "program": "dft", "energy_above_hull_meV_per_atom": 0, "magnetic_order": "ferromagnetic", "kind_of_order_is_decided_in_this_method": false}, "notes_on_the_results": {"notes": ["Electrons, whose edge lies at the zone-boundary point k = (0.5, 0.5, 0): 0.35 mₑ along b, 2.27 at 4° from c and 4.19 at 4° from the normal to the bc plane, with a harmonic mean of 0.85. Their density-of-states mass, that of one band with both spins which would hold as many carriers as all their valleys do, is 1.79 mₑ. At the edge's own wavevector, the next band of its spin lies 1.15 eV higher. Among the states within 0.1 eV of the edge, that vertical distance falls to about 1.04 eV. The other spin's edge lies about 0.20 eV higher.", "Holes, whose edge lies at the zone-boundary point k = (0.5, 0.5, −0.5): 0.52 mₑ along b, 4.43 along a and 61 normal to the ab plane, with a harmonic mean of 1.38. Their band comes within 0.02 eV of that edge at the zone-boundary point k = (0.5, 0.5, 0), where the gap counts as direct. Their density-of-states mass, that of one band with both spins which would hold as many carriers as all their valleys do, is 5.27 mₑ. At the edge's own wavevector, the next band of its spin lies 0.47 eV lower. Among the states within 0.1 eV of the edge, that vertical distance falls to about 0.33 eV. The other spin's edge lies about 0.30 eV lower.", "With a gap under 0.1 eV the masses are unsure, since a slight error in the levels could close it, or change a light mass greatly.", "The remaining notes are on the crystal's structure and ground state.", "The magnetic order is undecided, since the lowest states are too close to rank with confidence.", "In r²SCAN, a gap as narrow as this crystal's is often half the real one, or less."]}, "run_times": {"this_property": ["r²SCAN single point with band energies, 6 runs (19 atoms, 405 k-points, spin-polarised): from 18 s (bands at 21 k-points) to 2.1 min (bands at 258 k-points) on 16 vCPUs, summing to 6.5 min.", "BoltzTraP2, band interpolation and Boltzmann transport (19 atoms, 5 bands, 581 irreducible k-points): 23 s on 4 vCPUs (AMD EPYC).", "Together these used 1.8 vCPU-hours."]}}